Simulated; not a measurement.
{"material": "amorphous Al₀.₇Sr₀.₃O₁.₃₅ on 4H-SiC", "family": "amorphous insulators on GaN and silicon carbide", "design": {"channel": "4H-SiC", "host": "Al", "guest": "Sr", "share": 0.3, "nitrogen": 0}, "what": "one cell of amorphous Al₀.₇Sr₀.₃O₁.₃₅", "formula": "Al34Sr15O66", "method": "Quenched from the melt with the learned potential PET-MAD, which also gave the vibrations, and relaxed with its cell in r²SCAN (our DFT code). The gap with vibrations is from one snapshot, so its difference from the gap at rest is noisy. A gap is at Γ. It passes over one filled level for every 20 anions, and up to as many empty ones that are spread over fewer than ten atoms. Our DFT code is version 0.2.0, and VASP is version 6.6.1, in our patched build r10. PET-MAD gives forces in two ways, as the gradient of its energy and by a quicker direct prediction, which needn't agree with it. This cell was quenched with the gradient, and the glasses in the method's own check against measurements with the direct forces. The optical permittivity is from r²SCAN in VASP.", "check_against_measurements": {"summary": "Barriers for holes were compared with 18 photoemission values from three groups, mostly of simple oxides on GaN. A change of insulator within one group's values was 0.63 eV off, against 1.03 eV for predicting no change, but among the metal oxides alone it was hardly better than predicting no change. Barriers for electrons failed the same check (1.6 eV off, no better than no change), and oxynitrides, the interface's own dipole and the other properties are unchecked.", "properties": {"barrier for holes": {"bar": "missed, with an error in a change of 0.63 eV, where 0.5 was allowed and predicting no change gives 1.03", "least_change_taken_as_resolved": "0.65 eV"}}, "failed": {"barrier for electrons": "an error in a change of 1.63 eV, against a bar of 0.50 and 1.60 for predicting no change"}}, "known_limit": "Against 12 measured cases on GaN and SiC, ten of this method's conduction edges were within about 0.8 eV, as often high as low. MgO's was about 3 eV too low, and that of an oxide of Al and Ti 1.5 eV too high. So a change in the barrier for electrons between insulators was no better than predicting none.", "caveats": ["By our own rule, a cell is partly crystallised if its cations' strongest Bragg peak is over half a perfect crystal's. Glassy ones have 0.15 to 0.4 of it, and some lie between.", "The hybrid's gaps of these glasses can miss those of real films by about 2 eV either way. Silica's is 9.9 eV against a measured 8.9 (Afanas'ev and Stesmans, 2000), and MgO's barriers on GaN are 2.3 eV for holes and 0.1 for electrons, against a measured 1.2 and 2.8 (Supardan and colleagues, 2019)."], "quench_ps": 13.8, "partly_crystallised": false, "density_g_cm3": 3.276, "optical_permittivity_zz": 2.671, "gap_ev": {"r2scan": 3.624, "hse06": 4.602, "dielectric_dependent_pbe0": 6.451, "dielectric_dependent_pbe0_with_vibrations": 6.339}, "cations": {"Al": {"anions_around": 4.118, "median_bond_angstrom": 1.766}, "Sr": {"anions_around": 6.133, "median_bond_angstrom": 2.576}}, "largest_force_left_ev_angstrom": 0.046, "structure_from_learned_potential": {"lattice_angstrom": [[11.842, 0.0, 0.0], [0.0, 11.842, 0.0], [0.0, 0.0, 11.842]], "sites_fractional": [["Sr", 0.8986, 0.1996, 0.4823], ["Al", 0.1061, 0.8532, 0.5497], ["Al", 0.7752, 0.2705, 0.0098], ["Al", 0.9861, 0.6194, 0.4616], ["Al", 0.2922, 0.0057, 0.0924], ["O", 0.5891, 0.2058, 0.5227], ["O", 0.205, 0.8102, 0.649], ["O", 0.6001, 0.709, 0.9083], ["Al", 0.9465, 0.9254, 0.2564], ["Sr", 0.8917, 0.8458, 0.7977], ["O", 0.8481, 0.6422, 0.4787], ["O", 0.0266, 0.339, 0.4073], ["Al", 0.7134, 0.681, 0.4389], ["O", 0.7659, 0.3495, 0.4638], ["O", 0.4444, 0.7485, 0.2498], ["O", 0.0842, 0.4741, 0.7756], ["O", 0.0715, 0.9945, 0.2208], ["O", 0.2167, 0.0847, 0.9991], ["O", 0.2539, 0.4586, 0.0482], ["Al", 0.9968, 0.435, 0.2981], ["O", 0.5024, 0.5104, 0.8987], ["Al", 0.5167, 0.6258, 0.9905], ["Al", 0.7814, 0.3175, 0.7999], ["Al", 0.1816, 0.9559, 0.3105], ["Sr", 0.5731, 0.0807, 0.9426], ["O", 0.2881, 0.424, 0.2955], ["Sr", 0.2383, 0.6054, 0.6354], ["O", 0.6435, 0.5444, 0.4017], ["O", 0.042, 0.9249, 0.9016], ["Al", 0.5436, 0.3771, 0.944], ["O", 0.6339, 0.8616, 0.1268], ["Al", 0.6185, 0.842, 0.8563], ["Al", 0.2055, 0.475, 0.1888], ["O", 0.437, 0.0523, 0.0958], ["O", 0.8485, 0.7505, 0.0173], ["O", 0.7218, 0.2597, 0.6764], ["O", 0.832, 0.2079, 0.8866], ["Sr", 0.2378, 0.9051, 0.8398], ["O", 0.7202, 0.9289, 0.9244], ["Sr", 0.0115, 0.0943, 0.0009], ["O", 0.3828, 0.6681, 0.0441], ["Al", 0.9541, 0.5176, 0.7026], ["O", 0.4989, 0.3604, 0.0846], ["Al", 0.5851, 0.7423, 0.1973], ["Al", 0.6317, 0.8132, 0.6018], ["O", 0.4681, 0.4163, 0.4418], ["O", 0.0755, 0.4029, 0.1749], ["O", 0.5966, 0.6156, 0.1178], ["O", 0.4921, 0.2127, 0.2691], ["Al", 0.0127, 0.3884, 0.0342], ["Al", 0.3194, 0.7573, 0.1693], ["O", 0.7343, 0.8433, 0.4983], ["O", 0.2453, 0.2756, 0.7668], ["O", 0.0626, 0.5661, 0.3384], ["O", 0.0732, 0.3006, 0.9287], ["O", 0.8515, 0.9509, 0.1457], ["Al", 0.7369, 0.4392, 0.3499], ["Sr", 0.2101, 0.1304, 0.5858], ["O", 0.6757, 0.195, 0.0878], ["O", 0.5828, 0.4473, 0.6251], ["O", 0.485, 0.2614, 0.8785], ["O", 0.677, 0.7461, 0.3113], ["O", 0.6587, 0.3769, 0.2455], ["O", 0.0908, 0.7278, 0.4639], ["O", 0.2676, 0.8612, 0.0749], ["Sr", 0.4843, 0.4979, 0.249], ["Sr", 0.3838, 0.8118, 0.4544], ["O", 0.4861, 0.9081, 0.8377], ["Al", 0.6593, 0.3398, 0.5622], ["Al", 0.2565, 0.6005, 0.016], ["Al", 0.1127, 0.7096, 0.3069], ["O", 0.696, 0.3728, 0.9199], ["O", 0.0189, 0.5176, 0.5679], ["O", 0.0462, 0.2856, 0.6421], ["Sr", 0.687, 0.9518, 0.3066], ["O", 0.572, 0.0835, 0.7231], ["O", 0.1648, 0.9619, 0.4584], ["Al", 0.527, 0.5414, 0.5139], ["Al", 0.7655, 0.8674, 0.0538], ["Al", 0.8512, 0.9327, 0.5176], ["Sr", 0.4306, 0.2643, 0.6928], ["O", 0.3522, 0.2229, 0.4644], ["O", 0.2289, 0.8085, 0.2946], ["O", 0.6157, 0.671, 0.5612], ["Sr", 0.6661, 0.5838, 0.7585], ["O", 0.2287, 0.4107, 0.5331], ["O", 0.3389, 0.0445, 0.6989], ["O", 0.8825, 0.3381, 0.0783], ["O", 0.9941, 0.5309, 0.9966], ["O", 0.8606, 0.4818, 0.2836], ["O", 0.4968, 0.0314, 0.3694], ["O", 0.1737, 0.6614, 0.9117], ["Al", 0.4342, 0.0745, 0.2404], ["Al", 0.4683, 0.9782, 0.7075], ["Al", 0.0525, 0.5856, 0.8751], ["Al", 0.3283, 0.3725, 0.4302], ["O", 0.694, 0.8067, 0.7324], ["O", 0.8379, 0.4412, 0.7421], ["O", 0.291, 0.0339, 0.247], ["O", 0.785, 0.0539, 0.5768], ["O", 0.3998, 0.6212, 0.5234], ["O", 0.958, 0.6466, 0.7762], ["O", 0.5095, 0.8922, 0.594], ["Al", 0.6713, 0.1256, 0.63], ["Al", 0.0856, 0.3848, 0.535], ["O", 0.9947, 0.7825, 0.2562], ["O", 0.204, 0.636, 0.1688], ["Al", 0.1099, 0.3242, 0.7824], ["Sr", 0.0465, 0.7955, 0.0528], ["Al", 0.4863, 0.1775, 0.4184], ["Al", 0.5858, 0.2781, 0.1707], ["Sr", 0.2985, 0.2671, 0.9711], ["Sr", 0.8057, 0.5674, 0.0981], ["O", 0.9702, 0.8957, 0.5958], ["O", 0.8848, 0.9826, 0.3807]]}, "structure_after_r2scan": {"lattice_angstrom": [[11.905, 0.237, 0.193], [0.237, 11.883, -0.0], [0.193, -0.0, 11.787]], "sites_fractional": [["Sr", 0.9058, 0.19, 0.4676], ["Al", 0.1034, 0.8539, 0.5462], ["Al", 0.7812, 0.2622, 0.0084], ["Al", 0.9855, 0.6224, 0.4641], ["Al", 0.2957, 0.0063, 0.0905], ["O", 0.5931, 0.2044, 0.5195], ["O", 0.2035, 0.8144, 0.6434], ["O", 0.6005, 0.7107, 0.9112], ["Al", 0.9458, 0.9294, 0.2563], ["Sr", 0.8937, 0.8487, 0.7981], ["O", 0.8462, 0.6423, 0.4724], ["O", 0.0242, 0.3423, 0.4101], ["Al", 0.7105, 0.6735, 0.4355], ["O", 0.7664, 0.3421, 0.4557], ["O", 0.4414, 0.7562, 0.2479], ["O", 0.0844, 0.474, 0.7784], ["O", 0.0683, 0.9991, 0.2199], ["O", 0.2212, 0.0832, 0.9947], ["O", 0.2556, 0.4579, 0.0487], ["Al", 0.9938, 0.4369, 0.2991], ["O", 0.5112, 0.5129, 0.9019], ["Al", 0.5171, 0.6279, 0.9928], ["Al", 0.7831, 0.317, 0.7974], ["Al", 0.1773, 0.9564, 0.3081], ["Sr", 0.5749, 0.085, 0.9408], ["O", 0.2903, 0.4199, 0.2935], ["Sr", 0.2301, 0.6101, 0.6218], ["O", 0.6435, 0.5408, 0.3992], ["O", 0.0422, 0.9295, 0.8989], ["Al", 0.5469, 0.3776, 0.9468], ["O", 0.6371, 0.8635, 0.1308], ["Al", 0.6216, 0.8422, 0.8589], ["Al", 0.2041, 0.47, 0.1904], ["O", 0.4363, 0.0548, 0.096], ["O", 0.8542, 0.7538, 0.0178], ["O", 0.7154, 0.2639, 0.678], ["O", 0.8368, 0.2049, 0.8785], ["Sr", 0.2378, 0.9101, 0.837], ["O", 0.7204, 0.9274, 0.9244], ["Sr", 0.0163, 0.1006, 0.002], ["O", 0.3788, 0.6653, 0.0465], ["Al", 0.9538, 0.5178, 0.7092], ["O", 0.4989, 0.3585, 0.0873], ["Al", 0.583, 0.7467, 0.1989], ["Al", 0.634, 0.8128, 0.6023], ["O", 0.4651, 0.4198, 0.4416], ["O", 0.0769, 0.399, 0.1762], ["O", 0.5941, 0.6195, 0.1197], ["O", 0.4984, 0.2043, 0.27], ["Al", 0.0121, 0.3776, 0.0393], ["Al", 0.3188, 0.7606, 0.1695], ["O", 0.733, 0.8501, 0.4976], ["O", 0.2523, 0.2782, 0.7634], ["O", 0.057, 0.566, 0.3372], ["O", 0.0816, 0.2981, 0.9291], ["O", 0.8508, 0.9512, 0.1472], ["Al", 0.736, 0.4322, 0.3419], ["Sr", 0.2142, 0.1326, 0.5887], ["O", 0.6784, 0.19, 0.0845], ["O", 0.5807, 0.449, 0.6216], ["O", 0.4891, 0.268, 0.8768], ["O", 0.6682, 0.7458, 0.3152], ["O", 0.656, 0.3738, 0.2416], ["O", 0.0923, 0.7242, 0.4643], ["O", 0.2693, 0.8637, 0.0736], ["Sr", 0.4816, 0.4998, 0.248], ["Sr", 0.3851, 0.8209, 0.4585], ["O", 0.4912, 0.9144, 0.8428], ["Al", 0.6598, 0.3393, 0.5577], ["Al", 0.254, 0.5998, 0.0214], ["Al", 0.1136, 0.7076, 0.3043], ["O", 0.7006, 0.3699, 0.9252], ["O", 0.0162, 0.5209, 0.5715], ["O", 0.0535, 0.2878, 0.6455], ["Sr", 0.686, 0.9495, 0.3115], ["O", 0.5684, 0.0872, 0.7203], ["O", 0.1567, 0.9656, 0.4571], ["Al", 0.5247, 0.5423, 0.5112], ["Al", 0.7678, 0.8714, 0.0552], ["Al", 0.8484, 0.9331, 0.5186], ["Sr", 0.4357, 0.2735, 0.6903], ["O", 0.357, 0.225, 0.4682], ["O", 0.2252, 0.8089, 0.2937], ["O", 0.616, 0.6721, 0.5604], ["Sr", 0.6635, 0.5835, 0.7551], ["O", 0.2249, 0.4147, 0.5294], ["O", 0.3369, 0.0407, 0.7029], ["O", 0.8954, 0.3032, 0.0813], ["O", 0.9821, 0.517, 0.9985], ["O", 0.8572, 0.4769, 0.2727], ["O", 0.4891, 0.0262, 0.3728], ["O", 0.1617, 0.6574, 0.9243], ["Al", 0.4308, 0.0728, 0.2424], ["Al", 0.4701, 0.981, 0.7112], ["Al", 0.0469, 0.5807, 0.8835], ["Al", 0.3297, 0.3724, 0.4294], ["O", 0.6965, 0.8045, 0.732], ["O", 0.8377, 0.4413, 0.7421], ["O", 0.2886, 0.0325, 0.2474], ["O", 0.7918, 0.058, 0.583], ["O", 0.4002, 0.6282, 0.5198], ["O", 0.9535, 0.6447, 0.7855], ["O", 0.5096, 0.8912, 0.5984], ["Al", 0.6731, 0.1292, 0.632], ["Al", 0.0838, 0.3861, 0.5356], ["O", 0.997, 0.7874, 0.2581], ["O", 0.2016, 0.6338, 0.1747], ["Al", 0.1154, 0.3253, 0.7822], ["Sr", 0.0471, 0.8031, 0.0515], ["Al", 0.4898, 0.1722, 0.4202], ["Al", 0.5869, 0.2742, 0.1702], ["Sr", 0.3001, 0.2653, 0.968], ["Sr", 0.8019, 0.5762, 0.0929], ["O", 0.9649, 0.8882, 0.5935], ["O", 0.8815, 0.9872, 0.3815]]}, "run_times": ["r²SCAN and HSE06 on the channel's crystal in our DFT code (8 atoms): 8 s on 16 vCPUs (Intel Xeon).", "melt and quench of the insulator on the channel with PET-MAD, 10 runs (288 atoms): 1,109 to 3,029 s each on 16 vCPUs (AMD EPYC, Intel Xeon).", "r²SCAN relaxation of the stack in our DFT code, 10 runs (384 atoms): 246 to 637 s each on 16 vCPUs (Intel Xeon).", "melt, quench and vibrations of the glass with PET-MAD, on its energy's gradient, 6 runs (115 atoms): 2,041 to 3,637 s each on 4 vCPUs (Intel Xeon).", "r²SCAN relaxation of the glass in our DFT code, 6 runs (115 atoms): 124 to 394 s each on 16 vCPUs (AMD EPYC, Intel Xeon).", "levels of the glass in our DFT code, once with HSE06 and twice with dielectric-dependent PBE0, 6 runs (115 atoms): 191 to 567 s each on 16 vCPUs (AMD EPYC, Intel Xeon)."]}